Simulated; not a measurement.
{"formula": "Y7Co3", "space_group": "P2_1", "property": "magnetic ground state among collinear orders", "method": {"name": "r²SCAN", "program": "dft", "known_error": "On metals of V to Ni other than oxides and halides in our tests, it told rightly whether a magnet has a net moment or is an antiferromagnet in 82 of 96, made strong magnets' net moments 14% too large on average, and gave moments to 13 of 22 that have no magnetic order. Its competing phases and elements may have used any of our builds. Put on one zero, their energies agreed within 0.13 meV per atom in nine of ten, but about one magnetic run in fifty ended in another state."}, "notes": ["The moments are spins alone, and a site's is that within a sphere whose radius is about 0.4 of its atom's shortest bond.", "A label such as Y5 counts that element's sites, in the structure's order.", "r²SCAN puts the magnetic metals Cr, Fe and Co too low in energy beside many of their compounds, so one that has been made can seem unstable, most of all where that element is among its competing phases.", "Plain r²SCAN's moments in the antiferromagnetic metals that we tested were about right where the measured ones are large, but 1 to 2 μB too high where those are about 2 μB or less. Plain r²SCAN also gives moments, small or large, to many metals that have no magnetic order."], "caution": "Some of these results are doubtful; see the notes after them.", "structure": {"cell": {"a": 9.544, "b": 6.297, "c": 9.649, "beta": 119.28}, "sites": [["Y", "2a", 0.0339, 0, 0.0724], ["Y", "2a", 0.0424, 0.931, 0.452], ["Y", "2a", 0.1719, 0.4838, 0.3397], ["Y", "2a", 0.2503, 0.7891, 0.865], ["Y", "2a", 0.3744, 0.2767, 0.753], ["Y", "2a", 0.3776, 0.2993, 0.1233], ["Y", "2a", 0.4111, 0.9614, 0.4433], ["Co", "2a", 0.1148, 0.1946, 0.8288], ["Co", "2a", 0.2835, 0.7054, 0.1639], ["Co", "2a", 0.331, 0.6843, 0.619]], "relaxed_in": "r²SCAN", "starting_structure": "a guess, made by putting other elements into another crystal's structure, and relaxing or resizing it with learned potentials"}, "values": {"magnetic_order": "antiferromagnetic", "kind_of_order_is_decided_in_this_method": false, "net_moment_μB_per_formula_unit": 0.0, "site_moments_μB": {"Y5": [0.06, -0.06], "Y6": [0.04, -0.04], "Co3": [1.0, -1.0], "Co2": [1.11, -1.11], "Co1": [1.01, -1.01]}, "list_of_orders": [{"order": "the ground state's order (spins opposed in 2/3 of the Co–Co pairs at 4.13 Å, 2/3 at 4.47 Å and 2/3 at 6.08 Å)", "energy_meV_per_magnetic_atom": -23}, {"order": "spins opposed in none of the Co–Co pairs at 4.13 Å, all at 4.47 Å and all at 6.08 Å", "energy_meV_per_magnetic_atom": -20}, {"order": "spins opposed in 2/3 of the Co–Co pairs at 4.13 Å, all at 4.47 Å and 1/3 at 6.08 Å", "energy_meV_per_magnetic_atom": -20}, {"order": "spins opposed in 2/3 of the Co–Co pairs at 4.13 Å, 2/3 at 4.47 Å and none at 6.08 Å", "energy_meV_per_magnetic_atom": -19.0}, {"order": "parallel spins on Co (0.6 μB on Co)", "energy_meV_per_magnetic_atom": 0}]}, "ground_state": {"method": "r²SCAN", "program": "dft", "energy_above_hull_meV_per_atom": 72}, "notes_on_the_results": {"notes": ["By their coarse meshes of k-points, the list's energies can be several meV off.", "The crystal's relaxation began in space group P6_3mc with 20 atoms in the primitive cell, and didn't keep that symmetry.", "The magnetic order is undecided, since the lowest states are too close to rank with confidence. One of them has a net moment of 0.3 μB per formula unit, and the values are for another. Spins are parallel out to 3.84 Å, and opposed in all of the Co1–Co2 pairs at 4.18 Å and in all of the Co2–Co3 pairs at 4.19 Å. Only some starts reach its moments, and DFT often gives such a metal moments that the real one lacks, so this one's may not be real.", "This is the lowest state found from 22 collinear starts. The list's distances and energies, per Co, are from rougher runs with fewer k-points, on one structure from earlier in the search, far from the final one. With the two compared states relaxed and with the full k-points, this state lies 26 meV per Co below the state without moments. The list leaves out further states, from −17.0 up."]}}